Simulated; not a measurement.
{"property": "capture of carriers at a defect's level", "host": "Hf₀.₅Zr₀.₅O₂ in hafnia's polar orthorhombic form, with Hf and Zr in alternate (001) planes", "formula": "HfZrO4", "space_group": "Pc", "defect": "C on a site of O next to La on a site of Zr", "symbol": "C_O–La_Zr", "level": "(+2/+1)", "method": "Every value is calculated by DFT, and not measured, in our plane-wave PAW DFT code. Each is under its method's name: the screened hybrid HSE06; DD-r²SCAN, which is r²SCAN with a share of 1/ε∞ = 0.205 of unscreened exact exchange; the middle-range hybrid HISS; or plain r²SCAN, whose gap is too narrow. The cell has 144 sites, on r²SCAN's lattice, with one mean-value k-point and smooth cutoffs centred on 510 eV (HSE06 and HISS) and 540 eV (DD-r²SCAN and r²SCAN). Each charge's start came from a search of many sites, shapes and spins in r²SCAN and HSE06, on an earlier build. HSE06 relaxed those starts. To find two states that a downhill path joins, one charge's structure is then given the other charge and relaxed. Each method relaxed both states at those spins, and followed each along the line through the minima, with closed shells kept unpolarised. Lower electronic states were searched for at both minima's structures, and not at the other points. The points take a looser SCF tolerance than the default, which moved a test's energy by under 0.2 meV. Where the carrier leaves its orbital on the defect, the difference of the two curves is extended as a straight line. Levels have Kumagai and Oba's correction (Phys. Rev. B 89, 195205), and count from that method's own band edges. The ions beyond the cell are added, as a second vibration that a point charge displaces, to the relaxation energies, Huang–Rhys factors, light, barriers and cross-sections. Cross-sections follow Alkauskas, Yan and Van de Walle (Phys. Rev. B 90, 075202), on each method's anharmonic curves. All take HSE06's electron–phonon coupling with the bands within 26 meV of the edge, uncorrected for the cell's charge, and a point charge's Sommerfeld factor at HSE06's harmonic mean mass. That analysis is by our own code. There is no spin–orbit coupling, dispersion term, vibrational entropy or narrowing of the gap by vibrations.", "lab_check": {"result": "This kind missed most of the marks that were set before it was compared with measurements. Only its levels passed. The figures are HSE06's, mostly for Si, Ge and GaN, and no gate oxide or silicon nitride was checked.", "levels": "Passed in HSE06 and DD-r²SCAN, and missed in the other two. 55 of 57 were found, and missed by 0.13 eV on average (10% of the gap), and by up to 0.67. DD-r²SCAN's missed by 0.13, HISS's by 0.18 and r²SCAN's by 0.28. Differences within a host missed by 0.14 eV, which is 90% of their mean size, though those over 0.2 eV had the right sign in 93% of pairs. The only three in oxides (Ga₂O₃ and ZnO) were all about 0.4 eV too shallow (34 to 71% of their depth). HSE06's gaps of GaN and AlN are 8% too narrow, and the other hybrids' 5 to 16% too wide. Oxides' gaps may be further off.", "relaxation_energies": "Missed. 20 were too large by 0.17 eV on average (53% of the measured mean), as an offset and not a factor, and the other hybrids' were larger still. In GaN about 0.07 eV of that comes from how the measured ones are defined. Changes within a host were good to 28%, and those over 0.1 eV had the right sign in 96% of pairs. Ten phonon energies were 37% too low, largely as they leave out the ions beyond the cell.", "light": "Missed. All 16 energies were too low, by 0.45 eV on average (17%; DD-r²SCAN's missed by 12% and HISS's by 11%) and by up to 1.3 in ZnO, though changes over 0.2 eV within a host all had the right sign. Ten widths in GaN were within 11% on average, but their order was unreliable.", "cross_sections": "Missed badly. 30 of 44 got a value. The 16 that release under three times their relaxation energy were off by a median factor of 10, and by up to 10⁵. The other 14 were off by a median factor of about 6,000, and by up to 10¹⁰ or more, nearly all too low, as were all 7 at attractive centres.", "barriers": "Missed. The cross-sections' own had a value for only 11, which missed by 0.02 eV on average, or as much as their size. Of the 16 classical barriers on the curves, 8 were under 0.1 eV, and the rest were 0.12 to 2.3 eV. So a high barrier or a small cross-section here doesn't show that the real capture is slow."}, "known_error": "A random sample, of 69 levels of 25 defects, was repeated in HSE06 in a cell about twice as large, at one k-point. In gaps over 2 eV the levels moved by 0.3% of the gap on average, the relaxation energies by 1.5% of their mean and the barriers by 5% of theirs. In narrower gaps those were 1.3%, 7% and 27%, the last mostly in a few cases. Cross-sections typically moved under twofold, but at worst by over 10⁵ (in Ge). By the later, fuller set of those repeats, about one in nine distances between the minima, and one in seven Huang–Rhys factors, moved by 10% or more. Searching 26 crossings in all coordinates changed their barriers by about 20% of their mean, and lowered 5 by over 0.1 eV. In a small cell, VASP's HSE06 repeated 172 sums of the two relaxation energies to 0.3% of their mean in the wider gaps, and to 0.5% in the narrower. In one more it ended in another electronic state, and was 55% higher. A barrier that rests on an extended curve is rough. Searching 61 defects again, with three times the random moves, found a lower state at 7 of their 183 stable charges (4%).", "definitions": "Q is the mass-weighted distance along the straight line from the higher charge's minimum (x = 0) to the lower's (x = 1). A charge's relaxation energy is its energy at the other's structure above its own minimum. Its phonon energy is from the cell's curvature along Q about that minimum, and its Huang–Rhys factor counts the phonons in its relaxation. A barrier on the curves is the least classical energy at which the two states meet, with the carrier at its band's edge. Tunnelling or a crossing off the line can make a real activation energy far lower, and a repulsive centre's field adds to it. Marcus's is (released − λ)²/4λ, for the mean relaxation energy λ, where the two are within twofold. A capture is inverted if it releases more than the final charge's relaxation energy. Light's energies are vertical ones, between the level and that band's edge. They're given where they lie in the gap and both charges keep the carrier on the defect, and don't show that it glows. A width is at half height, for a Gaussian. It takes one vibration along the line for all those in the cell, and so is narrower than they would give wherever soft and stiff ones both take part. A cross-section is for direct capture by many phonons alone, into one final structure, and is the coefficient over √(3kT/m), with the density-of-states mass. It leaves out capture through excited or hydrogen-like states, other vibrations, Auger capture and light, so a real one can be far larger. The carrier is taken to be in its band, though many oxides trap holes by themselves. A host's atom between the sites, with an empty site beside it, has sometimes just swung aside by about 1 Å, with its bonds whole. A small v is a vacancy.", "notes_with_values_in_HSE06_unless_they_name_another_method": ["In this host HSE06 traps a hole with no defect, about 0.35 eV from its band's edge. So a defect binds one only by as much as its level is deeper than that.", "Some of these results are doubtful; see the notes after them."], "band_gap_eV": {"HSE06": 5.62, "DD-r²SCAN": 6.33, "HISS": 6.49, "r²SCAN": 4.47}, "level_above_valence_band_eV": {"HSE06": 2.69, "DD-r²SCAN": 3.09, "HISS": 3.34, "r²SCAN": 1.89}, "distance_between_the_minima_u½Å": {"HSE06": 3.41, "DD-r²SCAN": 3.47, "HISS": 3.52, "r²SCAN": 3.36}, "longest_move_of_an_atom_Å": {"HSE06": 0.22, "DD-r²SCAN": 0.24, "HISS": 0.24, "r²SCAN": 0.22}, "part_of_each_relaxation_energy_from_ions_beyond_the_cell_eV": 0.29, "states": [{"charge": 2, "net_spin_μB": 1, "structure_in_HSE06": "One C lies between the sites, with 2 O at 1.35 to 1.41 Å, 2 Hf at 2.30 to 2.60 Å, 1 Zr at 2.39 Å and 1 La at 2.92 Å. One La lies on a 7-fold site of Zr, with 7 O at 2.27 to 2.74 Å and 1 C at 2.92 Å. A 4-fold site of O is empty, 1.13 Å from the C and 1.87 Å from the La. Those two atoms are 2.92 Å apart. Of the host's other atoms, these have drawn together: Hf–O from 3.28 to 2.16 Å. Of the host's other atoms, these have drawn apart: Zr–O from 2.26 to 3.10 Å.", "relaxation_energy_eV": {"HSE06": 1.34, "DD-r²SCAN": 1.39, "HISS": 1.45, "r²SCAN": 1.26}, "phonon_energy_meV": {"HSE06": 28, "DD-r²SCAN": 29, "HISS": 29, "r²SCAN": 28}, "Huang_Rhys_factor": {"HSE06": 41.0, "DD-r²SCAN": 42.0, "HISS": 44.0, "r²SCAN": 38.0}}, {"charge": 1, "net_spin_μB": 0, "structure_in_HSE06": "One C lies between the sites, with 2 O at 1.47 to 1.49 Å, 2 Hf at 2.15 to 2.39 Å, 1 Zr at 2.46 Å and 1 La at 2.77 Å. One La lies on a 7-fold site of Zr, with 7 O at 2.28 to 2.77 Å and 1 C at 2.77 Å. Those two atoms are 2.77 Å apart. Of the host's other atoms, these have drawn together: Hf–O from 3.28 to 2.40 Å.", "relaxation_energy_eV": {"HSE06": 1.27, "DD-r²SCAN": 1.32, "HISS": 1.38, "r²SCAN": 1.21}, "phonon_energy_meV": {"HSE06": 27, "DD-r²SCAN": 28, "HISS": 28, "r²SCAN": 27}, "Huang_Rhys_factor": {"HSE06": 39.0, "DD-r²SCAN": 41.0, "HISS": 42.0, "r²SCAN": 38.0}}], "electron_capture": {"reaction": "C_O–La_Zr(+2) + e⁻ → C_O–La_Zr(+1)", "centre": "attractive", "energy_released_eV": {"HSE06": 2.92, "DD-r²SCAN": 3.24, "HISS": 3.16, "r²SCAN": 2.57}, "Marcus's_barrier_eV": {"HSE06": 0.5, "DD-r²SCAN": 0.66, "HISS": 0.54, "r²SCAN": 0.36}, "emitted_light_eV": {"HSE06": 1.65, "DD-r²SCAN": 1.92, "HISS": 1.78, "r²SCAN": 1.36}, "its_width_at_0_K_eV": {"HSE06": 0.51, "DD-r²SCAN": 0.52, "HISS": 0.53, "r²SCAN": 0.5}, "absorbed_light_that_frees_the_carrier_eV": {"HSE06": 4.26, "DD-r²SCAN": 4.63, "HISS": 4.6, "r²SCAN": 3.84}, "doubts_on_the_cross_section": "An attractive centre often captures much faster through its hydrogen-like states.", "direct_multiphonon_cross_section_at_300_K_cm²": {"HSE06": 1.2e-20, "DD-r²SCAN": 1.4e-22, "HISS": 3.6e-21, "r²SCAN": 6.2e-19}, "its_range_among_the_hybrids_in_decades": 1.9, "in_HSE06": {"coupling_eV_per_u½Å": 0.0094, "coupling_taken_at": "C_O–La_Zr(+1)", "Sommerfeld_factor_at_300_K": 18.0, "coefficient_at_300_K_cm³_per_s": 1.1e-13, "cross_section_cm²": {"150 K": 1.7e-21, "450 K": 9.8e-20}, "its_activation_energy_near_300_K_eV": 0.11}}, "hole_capture": {"reaction": "C_O–La_Zr(+1) + h⁺ → C_O–La_Zr(+2)", "centre": "repulsive", "energy_released_eV": {"HSE06": 2.69, "DD-r²SCAN": 3.09, "HISS": 3.34, "r²SCAN": 1.89}, "barrier_on_the_curves_eV": {"r²SCAN": 0.09}, "Marcus's_barrier_eV": {"HSE06": 0.37, "DD-r²SCAN": 0.56, "HISS": 0.66, "r²SCAN": 0.09}, "emitted_light_eV": {"HSE06": 1.36, "DD-r²SCAN": 1.7, "HISS": 1.89, "r²SCAN": 0.63}, "its_width_at_0_K_eV": {"HSE06": 0.53, "DD-r²SCAN": 0.54, "HISS": 0.55}, "absorbed_light_that_frees_the_carrier_eV": {"HSE06": 3.97, "DD-r²SCAN": 4.41, "HISS": 4.72, "r²SCAN": 3.1}, "doubts_on_the_cross_section": "The coupling along the line is very weak, as it is where symmetry forbids it, so other vibrations, or a band just past the edge, may carry the capture. With the coupling at C_O–La_Zr(+1) instead, HSE06 gives under 1e-24 cm².", "direct_multiphonon_cross_section_at_300_K_cm²": {"HSE06": 6.9e-22, "DD-r²SCAN": 7.3e-24, "HISS": "under 1e-24", "r²SCAN": 7.6e-19}, "in_HSE06": {"coupling_eV_per_u½Å": 0.0035, "coupling_taken_at": "C_O–La_Zr(+2)", "Sommerfeld_factor_at_300_K": 0.016, "coefficient_at_300_K_cm³_per_s": 5.1e-15, "cross_section_cm²": {"150 K": 2.1e-23, "450 K": 7.6e-21}, "its_activation_energy_near_300_K_eV": 0.15}}, "agreement_between_methods": {"the_level_lies": {"in the gap's lower half": "HSE06, DD-r²SCAN and r²SCAN", "in the gap's upper half": "HISS"}, "the_lower_barrier_on_the_curves_is": {"the hole's": "HSE06, DD-r²SCAN, HISS and r²SCAN"}, "the_electron's_capture_is": {"inverted": "HSE06, DD-r²SCAN, HISS and r²SCAN"}, "the_hole's_capture_is": {"inverted": "HSE06, DD-r²SCAN, HISS and r²SCAN"}, "range_of_λ_among_the_hybrids_as_percent_of_its_mean": 8}, "atoms_in_HSE06": {"orbital_that_takes_the_carrier": "By Löwdin's projections at x = 0.5 and one k-point, which can make like atoms differ, it has 40% on C1 (mostly p), 13% on O1 (mostly p), 11% on Hf1 (mostly d), 7% on O2 (mostly p) and 7% on Hf2 (mostly d), and 1% on the half of the atoms that is furthest from the defect.", "bonds_and_near_distances_that_change_most_Å_from_+2_to_+1": ["Hf1–O10 2.156 → 2.396", "Zr2–O2 3.095 → 2.859", "Hf2–C1 2.599 → 2.392", "O1–Hf1 2.633 → 2.443", "Hf1–C1 2.302 → 2.146", "C1–La1 2.915 → 2.774"], "columns": "atom | place at x = 0, in Å from the defect's middle | move to x = 1, in Å | moments at x = 0 and 1, in μB | Bader charges likewise", "nearest_atoms": ["C1 | 0.58 0.92 0.77 | -0.07 -0.20 0.06 | 0.38 0.00 | 0.45 -0.14", "La1 | -0.91 -0.94 -0.91 | 0.00 0.01 0.02 | 0.02 0.00 | 2.20 2.18", "O1 | 1.03 2.20 0.77 | -0.03 -0.09 0.04 | 0.16 0.00 | -1.30 -1.27", "O2 | 0.57 0.35 2.06 | 0.00 -0.12 0.18 | 0.11 0.00 | -1.28 -1.23", "O3 | -0.10 -2.78 -1.98 | 0.00 0.00 0.01 | 0.00 0.00 | -1.35 -1.35", "Hf1 | -1.33 1.68 1.80 | 0.12 -0.05 -0.09 | 0.11 0.00 | 2.69 2.65", "O4 | -1.74 -2.01 0.99 | 0.00 0.01 0.03 | 0.00 0.00 | -1.36 -1.36", "Zr1 | 1.75 1.43 -1.26 | -0.01 0.00 0.07 | 0.03 0.00 | 2.67 2.68", "O5 | -2.17 0.50 -2.40 | -0.01 0.00 0.00 | 0.00 0.00 | -1.39 -1.39", "O6 | 0.67 0.14 -2.42 | 0.01 0.01 0.03 | 0.00 0.00 | -1.37 -1.38", "O7 | -2.85 -2.02 -1.90 | -0.01 0.00 0.00 | 0.00 0.00 | -1.35 -1.35", "O8 | -2.46 0.47 0.36 | -0.04 0.00 -0.03 | 0.01 0.00 | -1.39 -1.38", "Hf2 | 2.13 -1.08 1.39 | -0.03 0.07 -0.03 | 0.04 0.00 | 2.72 2.68", "O9 | 0.89 -2.43 0.54 | 0.01 -0.03 0.02 | 0.00 0.00 | -1.40 -1.40", "Zr2 | -1.20 -1.16 4.10 | 0.01 0.04 -0.05 | 0.00 0.00 | 2.73 2.73", "O10 | -2.70 2.86 2.96 | -0.03 0.06 0.06 | 0.01 0.00 | -1.40 -1.41"]}, "curves_in_HSE06": {"columns": "x | Q in u½Å | the cell's energy in eV above its own minimum, of C_O–La_Zr(+2) | of C_O–La_Zr(+1). Brackets mark a point that the curve leaves out, as one charge's electrons are changing their state there or before it, and a dash one that wasn't obtained.", "points": ["-1.41 | -4.83 | 2.628 | (5.379)", "-1.07 | -3.65 | 1.422 | 4.010", "-0.72 | -2.46 | 0.616 | 2.814", "-0.36 | -1.23 | 0.148 | 1.788", "0.00 | 0.00 | 0.000 | 0.985", "0.25 | 0.85 | 0.068 | 0.562", "0.50 | 1.71 | 0.269 | 0.254", "0.75 | 2.56 | 0.598 | 0.064", "1.00 | 3.41 | 1.052 | 0.000", "1.37 | 4.68 | 1.948 | 0.147", "1.75 | 5.96 | 3.106 | 0.608", "2.12 | 7.25 | (4.295) | 1.406", "2.52 | 8.59 | – | 2.603"]}, "host_crystal": {"primitive_cell_Å": ["0.0000 5.0511 0.0000", "-0.0077 0.0000 5.0781", "5.2654 0.0000 -0.0080"], "supercell_matrix": [[-2, 1, -1], [1, -2, -1], [-1, -2, 1]], "nearest_image_Å": 12.5, "means_over_directions_in_r²SCAN": {"optical_permittivity": 4.88, "static_permittivity": 23.6, "mean_longitudinal_optical_phonon_meV": 83}, "masses_of_one_band_and_valley_in_HSE06": {"electron": {"density_of_states": 1.8, "harmonic_mean": 1.8}, "hole": {"density_of_states": 2.5, "harmonic_mean": 1.7}}}, "notes_on_the_results": {"notes_with_values_in_HSE06_unless_they_name_another_method": ["This C_O–La_Zr(+2) lies 0.14 eV above the lowest that was found at that charge, and so is metastable. The level between the two charges' lowest states is at 2.83 eV from the valence band's edge.", "In C_O–La_Zr(+2), C has left its site.", "C_O–La_Zr(+2) is never the lowest charge (a negative U), by at least 0.10 eV: +3 and +1 are equal at 2.93 eV from the valence band's edge."]}, "run_times": ["HSE06 relaxation and search for lower electronic states in our DFT code, 4 runs (144 atoms): 30 to 50 s each on one H100.", "HSE06 in our DFT code: both charges' relaxations, the points of both curves, and the searches for lower electronic states (144 atoms): 215 s on one H100.", "HSE06 relaxation of the perfect supercell, and band edges in the primitive cell, in our DFT code (144 atoms): 24 s on one H200.", "HSE06 electron–phonon couplings with the band edges in our DFT code (144 atoms): 156 s on one H100.", "DD-r²SCAN in our DFT code: both charges' relaxations, the points of both curves, and the searches for lower electronic states (144 atoms): 306 s on one H100.", "DD-r²SCAN relaxation of the perfect supercell, and band edges in the primitive cell, in our DFT code (144 atoms): 24 s on one H200.", "HISS in our DFT code: both charges' relaxations, the points of both curves, and the searches for lower electronic states (144 atoms): 324 s on one H100.", "HISS relaxation of the perfect supercell, and band edges in the primitive cell, in our DFT code (144 atoms): 34 s on one H200.", "r²SCAN in our DFT code: both charges' relaxations, the points of both curves, and the searches for lower electronic states (144 atoms): 1,275 s on 32 vCPUs (AMD EPYC 9755).", "r²SCAN relaxation of the perfect supercell, and band edges in the primitive cell, in our DFT code (144 atoms): 17 s on 32 vCPUs (AMD EPYC)."]}